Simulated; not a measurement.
{"formula": "La2CrAl3", "space_group": "R-3m", "property": "electric field gradients and quadrupole couplings", "method": {"name": "r²SCAN", "program": "dft", "known_error": "In our tests on 74 crystals, none a known magnet or with a U, 83 quadrupole couplings lay typically 10% from the measured ones, but small ones can be far off, and in four salts with nearly degenerate d orbitals Fe's Mössbauer splittings were mostly 1.6 to 3 times too large."}, "notes": ["The gradients are for atoms at rest. Vzz is the tensor's principal value of largest size. A coupling is the size of eQVzz/h, for the isotope's tabulated quadrupole moment Q (Stone, IAEA, INDC(NDS)-0833, 2021).", "The gradients are those of the magnetic state, whose order, uneven filling of the orbitals or slight distortion can give a site a gradient or an asymmetry that the structure's symmetry forbids. Where it makes a site's atoms differ, the largest is given. An NQR line leaves out the hyperfine field of that order, which would split it.", "The remaining notes are on the crystal's structure and ground state.", "r²SCAN puts the magnetic metals Cr, Fe and Co too low in energy beside many of their compounds, so one that has been made can seem unstable, most of all where that element is among its competing phases.", "r²SCAN can give a metal moments that are too large, or that the real one lacks, and can choose the wrong order."], "caution": "Some of these results are doubtful; see the notes after them.", "values": {"sites": {"La": {"Vzz_1e21_V_per_m2": 12.7, "asymmetry": 0.0, "isotope": "139La", "quadrupole_coupling_size_MHz": 63.3, "highest_NQR_line_MHz": 13.6}, "Cr": {"Vzz_1e21_V_per_m2": 0.69, "asymmetry": 0.0, "isotope": "53Cr", "quadrupole_coupling_size_MHz": 2.49, "highest_NQR_line_MHz": 1.24}, "Al": {"Vzz_1e21_V_per_m2": 1.63, "asymmetry": 0.89, "Vzz_axis": "at right angles to c", "isotope": "27Al", "quadrupole_coupling_size_MHz": 5.8, "highest_NQR_line_MHz": 1.56}}}, "structure": {"cell": {"a": 5.842, "c": 13.706}, "sites": [["La", "6c", 0, 0, 0.3793], ["Cr", "3a", 0, 0, 0], ["Al", "9d", 0.5, 0, 0.5]], "relaxed_in": "r²SCAN", "starting_structure": "a guess, made by putting other elements into a structure that a learned potential had relaxed, and scaling its cell"}, "ground_state": {"method": "r²SCAN", "program": "dft", "energy_above_hull_meV_per_atom": 29, "magnetic_order": "antiferromagnetic"}, "notes_on_the_results": {"notes": ["By Löwdin's projections, Al's p orbital along the axis of Vzz holds 0.67 electrons, and the two across it 0.82 each on average. These counts move charge from anions to cations, so they compare only between sites with like neighbours, and to about 0.03 electron. In our tests an imbalance of under 0.2 electron followed the gradient poorly.", "At La and Cr, a coarser mesh of k-points may change the gradient by up to a quarter, or by 0.04 × 10²¹ V/m² where it is small.", "Where the asymmetry is near 1, Vzz's sign and axis say little."]}, "run_times": {"this_property": ["r²SCAN single point with electric field gradients, 2 runs (12 atoms, spin-polarised): 23 s (392 k-points) and 39 s (864 k-points) on 16 vCPUs (AMD EPYC).", "r²SCAN single point (12 atoms, 392 k-points, spin-polarised): 27 s on 16 vCPUs (AMD EPYC).", "Together these used 24 vCPU-minutes."]}}